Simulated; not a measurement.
{"formula": "Rb4Cl3F", "space_group": "Cmmm", "property": "orbital make-up of the electronic states", "method": {"name": "r²SCAN+rVV10, with Löwdin's projections of the states", "program": "our DFT code", "known_error": "In our tests on 61 crystals, our DFT code and VASP agreed within 0.05 eV on a centre and 1 point on a share nine times in ten, but another choice of orbitals often changes a share by 10 to 60% of itself, and typically moves a centre by 0.1 eV, or by 0.3 for an early metal's d and 0.7 for a metal's p."}, "notes": ["Our DFT code projects the states on free atoms' orbitals, made orthogonal by Löwdin's method, and our own script averages over energy, so counts and shares are approximate.", "A shell's centre is the mean energy of the middle 80% of its filled states, over all its element's atoms, and its marks are the means around their 10% and 90% points. Its count includes its share of the bonds, so a formally empty shell has one too.", "What a shell has below the lowest energy that is counted, as in the 2s bands of N, O and F, is left out, so its count can be short.", "Energies are from the valence-band top, and states are counted down to −12 eV, or −17 for Rb 4p. A shell may have gaps between its marks, so its centre is a mean and needn't be a level. Weight in a distant band can pull a mark far out, and the centre too.", "The shares of the highest filled and the lowest empty state are means over any states that are degenerate with them. Those within 0.3 eV can differ, since a flatter band nearby can outweigh that state.", "These states are calculated without spin–orbit coupling, which would split Rb 4p.", "The remaining notes are on the crystal's structure and ground state.", "The gap of a halide in r²SCAN+rVV10 is typically 25 to 35% too narrow, by our tests."], "caution": "Some of these results are doubtful; see the notes after them.", "values": {"filled_shells": {"Rb 4p": {"electrons_per_atom": 6.0, "centre_eV": -8.4, "lower_mark_eV": -8.6, "upper_mark_eV": -8.3}, "Cl 3p": {"electrons_per_atom": 5.8, "centre_eV": -0.6, "lower_mark_eV": -1.1, "upper_mark_eV": -0.2}, "F 2p": {"electrons_per_atom": 5.8, "centre_eV": -0.86, "lower_mark_eV": -1.0, "upper_mark_eV": -0.8}}, "shares_within_0.3_eV_of_the_valence_band_top_percent": {"Cl 3p": 95, "F 2p": 2, "the rest": 3}, "shares_within_0.3_eV_of_the_conduction_band_bottom_percent": {"Cl 3p": 1, "the rest": 98}, "shares_of_the_highest_filled_state_percent": {"Cl 3p": 97, "F 2p": 2, "the rest": 1}, "shares_of_the_lowest_empty_state_percent": {"the rest": 100}}, "structure": {"cell": {"a": 8.96, "b": 12.643, "c": 4.473}, "sites": [["Rb", "4g", 0.2257, 0, 0], ["Rb", "4j", 0, 0.2327, 0.5], ["Cl", "2c", 0.5, 0, 0.5], ["Cl", "4e", 0.25, 0.25, 0], ["F", "2d", 0, 0, 0.5]], "relaxed_in": "r²SCAN+rVV10", "starting_structure": "a calculated one from the Alexandria database"}, "ground_state": {"method": "r²SCAN+rVV10", "program": "our DFT code", "energy_above_hull_meV_per_atom": 46, "magnetic_order": "none"}, "notes_on_the_results": {"notes": ["The highest energy at which Rb 4p holds most of the states is −8.24 eV, and the next band begins 6.90 eV above that.", "The rest of the states lies in shells that aren't named, such as most elements' outer s, or in no orbital, as between the atoms. At the conduction-band bottom it is so large that the named shells are a poor description. Most metals' empty p shells aren't projected on, so their neighbours' counts and shares take in part of that weight."]}, "run_times": {"this_property": ["Our DFT code, r²SCAN+rVV10 single point with density of states (8 atoms, 96 k-points, 832-point k-mesh for the density of states): 29 s on 16 vCPUs (Intel Xeon)."]}}